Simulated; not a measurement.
{"formula": "Lu2MnSe4", "space_group": "Fd-3m", "property": "Bader charges", "method": {"name": "r²SCAN+rVV10, with Bader's analysis of the density", "program": "our DFT code", "known_error": "In our tests on over 100 crystals, our DFT code's and VASP's mean charges of an element differed by 0.01 e in the median, and by about 0.3 e at most, in perchlorates, where our DFT code's match a calculation with all the electrons."}, "notes": ["A Bader charge is not an oxidation state: in a salt it's usually smaller, and in an alloy it also counts how the atoms share the space.", "Our own script averages the atoms' charges, and gives any maximum of the density on a bond between two like atoms of a non-metal or metalloid to those atoms.", "The remaining notes are on the crystal's structure and ground state.", "Without a U, the gap in r²SCAN+rVV10 of a compound with moments on an open d shell can be several times too narrow.", "r²SCAN+rVV10 can choose the wrong magnetic order, or give one to a crystal that really has none."], "structure": {"origin_choice": 2, "cell": {"a": 11.35}, "sites": [["Lu", "16c", 0, 0, 0], ["Mn", "8b", 0.375, 0.375, 0.375], ["Se", "32e", 0.2457, 0.2457, 0.2457]], "relaxed_in": "r²SCAN+rVV10", "starting_structure": "a calculated one from the Materials Project"}, "values": {"mean_charges_e": {"Lu": 1.92, "Mn": 1.19, "Se": -1.26}, "mean_basin_volumes_Å3": {"Lu": 14.4, "Mn": 15.8, "Se": 34.6}}, "ground_state": {"method": "r²SCAN+rVV10", "program": "our DFT code", "energy_above_hull_meV_per_atom": 9, "magnetic_order": "antiferromagnetic"}, "run_times": {"this_property": ["Our DFT code, r²SCAN+rVV10 single point with Bader charges (28 atoms, 64 k-points, spin-polarised): 89 s on 16 vCPUs (AMD EPYC)."]}}